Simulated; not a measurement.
{"material": "amorphous SiO₂/largely crystalline HfO₂ with an oxide layer of 50% Ce and 50% Nb", "family": "dipole layers between amorphous silica and largely crystalline hafnia", "design": {"dopant": "Nb", "codopant": "Ce", "share": 50}, "added_cations_1e14_per_cm2": {"Ce": 3.63, "Nb": 3.63}, "method": "Learned potentials made this structure. NEP89 quenched the two films, and PET-MAD relaxed them, and then, with every mass set to 25 u, melted the middle of the stack at 5000 K, held it at 3200 K for 4.5 ps, cooled it to 1400 K in 9 ps and then to 100 K, and relaxed it. r²SCAN at 500 eV (PAW, Γ point, dipole correction) then relaxed it for up to 12 steps, towards 0.12 eV/Å. Atoms tagged 0 stayed where the potentials put them, and those tagged 2 moved as one body. The undoped stacks' and crystalline oxides' values were calculated beforehand in the DFT code, with the same PAW files. A threshold shift is the vacuum step of a blank, which is the same stack with a layer of HfO₂, less this stack's.", "check_against_measurements": "This method missed its check: for six elements, differences between mean shifts were 0.32 V off, where 0.25 was allowed and predicting no change gives 0.44. That supports a large change's direction, and not its size. The other quantities are unchecked. No measured shift was compared for Ce. No measured shift was compared for Nb.", "limits": "There is no silicon channel, gate metal or fixed charge, and the layer was put at the interface by hand. The potentials have no explicit long-range electrostatics. PET-MAD's energies favour large dipoles more than r²SCAN's do, so it probably exaggerates differences between layers. The slab's free faces can set its gap. The melt's height is fixed by an assumed volume for each oxide, which the added thickness mostly repeats.", "note": "This is one small glass. Its step scatters from glass to glass by 0.6 to 1.2 V, depending on the layer, so only the mean of many is a prediction. A state's shares are as the DFT code divides it among the atoms, and another division would give other shares.", "zero_of_the_shifts": "The blank only adds HfO₂ to HfO₂, which should shift nothing, yet its vacuum step lies 0.26 ± 0.05 V from that of the stack with no layer, for an unknown cause. So the zero of these shifts is unsure by about that much, and those from the blank were mostly more negative than the measured ones.", "threshold_shift_of_all_cells_V": {"mean": -0.477, "standard_error": 0.052, "cells": 123, "mean_from_the_stack_with_no_layer": -0.204}, "r2SCAN": {"vacuum_step_hafnia_less_silica_eV": -0.363, "slab_gap_eV": 0.795, "highest_filled_state_shares": {"Si": 0.0, "O": 0.95, "Hf": 0.05, "Nb": 0.0, "Ce": 0.0}, "lowest_empty_state_shares": {"Si": 0.0, "O": 0.03, "Hf": 0.0, "Nb": 0.0, "Ce": 0.96}, "threshold_shift_V": -1.415, "largest_force_left_eV_per_angstrom": 0.429, "dopants": {"Ce": {"effective_coordination_number": 5.16, "oxygen_bond_angstrom": 2.251, "share_of_its_oxygens_on_Si": 0.32, "share_of_its_oxygens_on_Hf": 0.5}, "Nb": {"effective_coordination_number": 4.96, "oxygen_bond_angstrom": 1.945, "share_of_its_oxygens_on_Si": 0.24, "share_of_its_oxygens_on_Hf": 0.57}}, "Si_O_Si_bridges": 43, "oxygens_on_one_Si": 10, "O_O_bonds": 0}, "structure_from_the_learned_potentials": {"cell_angstrom": [10.5, 10.5, 30.0], "elements": "Si O O Si O O O O O O O O O O Si O O O O Si O Si O Si O O O Si O O Si O Si Si O O O O O Si O O Si Si Si Si Si O O O O O O Si Si O O O Si Si Si Si O O O O O O Si Si O O O O O Hf O O Hf Hf O O O Hf Hf O Hf O Hf O O Hf O O O O O O O O O O Hf Hf O Hf O Hf Hf Hf O O Hf O O O O O O O O Hf O O O O O O Hf O O Hf O Hf Hf O Hf O Hf Hf Hf O O O O O Nb Ce Nb O O Ce Nb O Ce O Ce O O O O O O O O O O Nb O O", "tags": "01100000110010110111111101010010011001101110101111100110110000110000011012222112121222122211122222122121112111112111221112112121122211112221212211111111111111111111111111", "positions_angstrom": [[5.218, 5.362, 8.126], [9.763, 7.648, 11.635], [8.325, 3.543, 9.382], [4.324, 3.213, 6.238], [1.137, 1.319, 6.053], [6.629, 0.207, 6.256], [0.399, 10.289, 8.208], [4.559, 6.758, 7.568], [0.299, 4.452, 9.696], [3.208, 1.725, 12.746], [2.836, 3.386, 5.596], [2.194, 7.564, 6.783], [1.024, 8.26, 9.949], [7.838, 1.337, 8.373], [1.004, 2.989, 9.41], [8.384, 5.918, 9.978], [4.456, 1.588, 6.366], [9.169, 9.515, 9.935], [3.365, 6.547, 13.732], [0.348, 9.538, 13.52], [5.669, 5.51, 9.701], [4.377, 9.841, 9.525], [3.628, 0.418, 10.464], [6.011, 3.324, 12.375], [0.028, 6.51, 5.635], [9.858, 10.384, 12.51], [10.154, 7.907, 7.788], [0.875, 7.8, 11.491], [5.563, 3.87, 5.362], [4.366, 4.037, 7.66], [1.956, 2.764, 12.445], [4.326, 9.26, 6.415], [7.028, 4.199, 6.063], [9.293, 4.826, 9.196], [5.629, 7.59, 15.941], [3.38, 8.829, 8.78], [7.637, 2.713, 6.272], [5.38, 8.958, 10.463], [5.183, 2.518, 11.225], [1.472, 2.885, 6.332], [1.453, 6.398, 11.973], [7.538, 9.347, 11.991], [5.898, 9.305, 11.948], [0.607, 7.782, 6.465], [2.052, 5.712, 13.324], [0.201, 0.11, 6.586], [8.764, 10.24, 11.346], [6.879, 6.624, 11.927], [0.969, 2.333, 13.635], [6.441, 2.458, 13.689], [5.354, 8.482, 13.203], [1.792, 2.91, 7.924], [9.182, 0.542, 6.275], [6.971, 5.526, 10.705], [8.68, 1.987, 9.548], [9.522, 5.233, 7.685], [7.115, 4.146, 11.549], [1.774, 2.635, 10.799], [10.381, 8.952, 9.021], [7.81, 1.194, 6.771], [5.103, 0.162, 6.808], [3.623, 8.076, 7.354], [10.276, 1.934, 9.338], [8.267, 1.236, 10.928], [5.194, 0.178, 8.415], [0.514, 9.245, 5.751], [6.644, 5.122, 7.358], [0.252, 3.848, 5.859], [9.777, 5.136, 6.097], [4.306, 1.238, 11.681], [2.402, 4.269, 12.716], [8.309, 4.967, 5.376], [7.452, 4.431, 20.468], [5.379, 8.438, 22.814], [5.38, 5.719, 22.629], [1.882, 6.973, 24.211], [1.882, 5.72, 22.629], [6.118, 2.67, 16.734], [9.097, 5.627, 20.429], [5.377, 1.718, 24.203], [4.571, 1.201, 15.375], [3.627, 0.425, 24.567], [3.577, 9.786, 20.874], [7.128, 9.555, 23.1], [0.13, 4.31, 23.117], [1.876, 3.193, 22.821], [3.641, 8.778, 18.868], [7.126, 2.865, 24.637], [8.876, 1.718, 24.205], [8.879, 3.196, 22.824], [3.025, 7.138, 19.722], [3.819, 3.402, 19.308], [3.941, 9.705, 17.034], [7.128, 8.119, 24.633], [1.872, 0.469, 22.616], [8.883, 5.724, 22.636], [8.876, 0.471, 22.616], [1.881, 8.44, 22.813], [6.868, 10.073, 17.294], [0.127, 2.864, 24.638], [5.377, 0.467, 22.615], [2.204, 4.505, 18.699], [3.629, 4.308, 23.11], [1.791, 0.456, 20.505], [0.296, 6.881, 20.016], [2.121, 5.049, 16.565], [3.631, 8.121, 24.632], [1.945, 5.684, 20.446], [4.947, 0.941, 17.43], [8.908, 0.089, 16.94], [8.525, 2.097, 17.852], [3.501, 4.45, 20.988], [5.38, 6.971, 24.212], [8.413, 7.525, 19.685], [1.73, 9.601, 18.904], [3.446, 1.801, 20.574], [7.126, 0.423, 24.572], [3.632, 5.676, 24.584], [8.077, 10.462, 15.105], [8.86, 10.069, 18.969], [7.568, 7.756, 14.479], [3.63, 9.556, 23.096], [5.779, 2.193, 19.312], [0.189, 4.568, 21.042], [7.13, 5.676, 24.59], [5.61, 7.647, 18.667], [8.88, 8.442, 22.822], [0.246, 9.701, 20.963], [7.215, 3.73, 18.555], [5.38, 3.192, 22.818], [0.137, 5.677, 24.593], [1.876, 1.718, 24.204], [9.37, 4.29, 18.744], [5.205, 0.777, 20.675], [7.131, 9.032, 19.227], [3.336, 1.998, 17.825], [0.131, 9.558, 23.098], [0.124, 0.423, 24.573], [8.882, 6.975, 24.218], [10.346, 8.666, 19.25], [7.129, 4.31, 23.115], [0.714, 1.942, 19.6], [3.627, 2.865, 24.633], [0.134, 8.121, 24.632], [5.041, 4.332, 13.204], [1.055, 10.311, 14.717], [5.204, 3.103, 15.117], [5.384, 6.39, 14.014], [10.36, 2.714, 18.156], [1.458, 8.948, 12.473], [9.067, 5.699, 13.81], [1.91, 1.59, 15.508], [8.527, 7.172, 12.985], [5.385, 0.272, 12.397], [9.715, 6.795, 15.915], [1.215, 5.663, 14.732], [6.24, 9.61, 15.138], [3.697, 6.148, 16.999], [10.03, 8.248, 14.128], [5.668, 4.935, 15.629], [0.63, 6.284, 17.196], [9.716, 8.66, 17.097], [0.2, 1.052, 17.007], [5.271, 4.613, 18.539], [0.84, 3.413, 16.668], [6.835, 9.874, 20.96], [5.2, 10.147, 19.075], [5.584, 6.236, 17.369], [3.31, 3.572, 15.458], [7.394, 5.516, 17.474]]}, "structure_after_r2SCAN": {"cell_angstrom": [10.5, 10.5, 30.0], "elements": "Si O O Si O O O O O O O O O O Si O O O O Si O Si O Si O O O Si O O Si O Si Si O O O O O Si O O Si Si Si Si Si O O O O O O Si Si O O O Si Si Si Si O O O O O O Si Si O O O O O Hf O O Hf Hf O O O Hf Hf O Hf O Hf O O Hf O O O O O O O O O O Hf Hf O Hf O Hf Hf Hf O O Hf O O O O O O O O Hf O O O O O O Hf O O Hf O Hf Hf O Hf O Hf Hf Hf O O O O O Nb Ce Nb O O Ce Nb O Ce O Ce O O O O O O O O O O Nb O O", "tags": "01100000110010110111111101010010011001101110101111100110110000110000011012222112121222122211122222122121112111112111221112112121122211112221212211111111111111111111111111", "positions_angstrom": [[5.218, 5.362, 8.126], [9.653, 7.577, 11.717], [8.278, 3.572, 9.42], [4.324, 3.213, 6.238], [1.137, 1.319, 6.053], [6.629, 0.207, 6.256], [0.399, 10.289, 8.208], [4.559, 6.758, 7.568], [0.266, 4.438, 9.701], [3.193, 1.688, 12.692], [2.836, 3.386, 5.596], [2.194, 7.564, 6.783], [0.976, 8.331, 10.025], [7.838, 1.337, 8.373], [0.973, 2.982, 9.391], [8.358, 5.957, 9.962], [4.456, 1.588, 6.366], [9.142, 9.5, 9.919], [3.21, 6.662, 13.378], [0.218, 9.526, 13.586], [5.656, 5.556, 9.698], [4.364, 9.858, 9.507], [3.623, 0.456, 10.422], [5.858, 3.508, 12.369], [0.028, 6.51, 5.635], [9.898, 10.405, 12.453], [10.154, 7.907, 7.788], [0.755, 7.744, 11.514], [5.563, 3.87, 5.362], [4.366, 4.037, 7.66], [1.917, 2.698, 12.417], [4.326, 9.26, 6.415], [7.028, 4.199, 6.063], [9.264, 4.839, 9.204], [5.122, 8.004, 15.83], [3.38, 8.829, 8.78], [7.637, 2.713, 6.272], [5.422, 9.002, 10.399], [5.033, 2.748, 11.172], [1.472, 2.885, 6.332], [1.35, 6.281, 11.682], [7.545, 9.408, 11.998], [5.918, 9.464, 11.849], [0.607, 7.782, 6.465], [1.986, 5.666, 13.046], [0.201, 0.11, 6.586], [8.782, 10.272, 11.314], [6.807, 6.773, 11.903], [0.934, 2.334, 13.628], [6.138, 2.624, 13.702], [5.168, 8.77, 13.075], [1.792, 2.91, 7.924], [9.182, 0.542, 6.275], [6.945, 5.63, 10.722], [8.66, 2.02, 9.533], [9.522, 5.233, 7.685], [7.056, 4.272, 11.613], [1.692, 2.535, 10.774], [10.381, 8.952, 9.021], [7.81, 1.194, 6.771], [5.103, 0.162, 6.808], [3.623, 8.076, 7.354], [10.234, 1.956, 9.235], [8.286, 1.267, 10.92], [5.194, 0.178, 8.415], [0.514, 9.245, 5.751], [6.644, 5.122, 7.358], [0.252, 3.848, 5.859], [9.777, 5.136, 6.097], [4.298, 1.368, 11.577], [2.417, 4.211, 12.54], [8.309, 4.967, 5.376], [6.814, 4.82, 20.359], [4.649, 8.874, 22.781], [4.65, 6.155, 22.597], [1.153, 7.409, 24.178], [1.152, 6.156, 22.597], [5.634, 3.083, 16.764], [8.39, 6.059, 20.417], [4.647, 2.154, 24.17], [4.403, 1.382, 15.354], [2.898, 0.861, 24.535], [2.856, 10.224, 20.809], [6.398, 9.992, 23.067], [-0.6, 4.747, 23.084], [1.147, 3.629, 22.788], [2.873, 9.279, 18.85], [6.396, 3.301, 24.604], [8.146, 2.154, 24.173], [8.149, 3.632, 22.792], [2.24, 7.575, 19.551], [3.171, 3.868, 19.222], [3.011, 10.387, 17.073], [6.398, 8.556, 24.6], [1.143, 0.906, 22.583], [8.153, 6.16, 22.603], [8.146, 0.907, 22.584], [1.151, 8.876, 22.78], [6.218, 10.479, 17.187], [-0.603, 3.301, 24.606], [4.648, 0.903, 22.583], [1.493, 4.87, 18.631], [2.899, 4.744, 23.077], [1.08, 0.918, 20.499], [-0.438, 7.24, 19.812], [1.504, 5.325, 16.28], [2.901, 8.558, 24.599], [1.23, 6.07, 20.35], [4.448, 1.366, 17.427], [8.315, 0.524, 16.992], [7.983, 2.512, 17.794], [2.806, 4.895, 20.912], [4.65, 7.408, 24.179], [7.676, 7.957, 19.731], [0.967, 10.072, 18.914], [2.758, 2.224, 20.424], [6.396, 0.859, 24.54], [2.902, 6.112, 24.552], [7.682, 10.777, 15.09], [8.123, 10.502, 18.983], [7.23, 7.984, 14.516], [2.9, 9.992, 23.063], [5.172, 2.608, 19.285], [-0.52, 5.008, 20.995], [6.4, 6.113, 24.557], [4.85, 8.086, 18.554], [8.15, 8.879, 22.789], [-0.479, 10.153, 20.962], [6.606, 4.143, 18.463], [4.65, 3.628, 22.785], [-0.593, 6.113, 24.56], [1.146, 2.154, 24.171], [8.76, 4.749, 18.585], [4.52, 1.209, 20.637], [6.415, 9.436, 19.211], [2.833, 2.532, 17.654], [-0.599, 9.994, 23.065], [-0.606, 0.859, 24.54], [8.152, 7.411, 24.185], [9.633, 9.106, 19.312], [6.399, 4.746, 23.082], [0.055, 2.392, 19.526], [2.897, 3.302, 24.6], [-0.596, 8.557, 24.599], [4.926, 4.593, 13.139], [0.91, 10.345, 14.76], [4.843, 3.459, 15.052], [5.164, 6.686, 13.89], [9.804, 3.195, 18.056], [1.322, 8.744, 12.656], [8.68, 5.885, 14.117], [1.555, 1.634, 15.686], [8.392, 7.324, 13.118], [5.53, 0.497, 12.181], [8.694, 7.12, 16.222], [1.089, 5.645, 14.379], [5.796, 10.076, 14.984], [3.098, 6.428, 16.773], [9.682, 8.425, 14.225], [5.254, 5.294, 15.575], [0.018, 6.538, 16.814], [9.022, 9.024, 17.199], [-0.373, 1.378, 16.97], [4.679, 5.052, 18.453], [0.355, 3.664, 16.523], [6.105, 10.273, 20.93], [4.542, 10.555, 19.024], [4.89, 6.681, 17.276], [3.011, 3.73, 15.303], [6.806, 6.064, 17.443]]}, "run_times": ["melt and quench of 2 cells with the learned potential PET-MAD, 64 runs (170 atoms): 2,594 to 6,460 s each on 4 vCPUs (AMD EPYC, Intel Xeon).", "r²SCAN relaxation, 128 runs (170 atoms): 470 to 13,228 s each on 16 vCPUs (AMD EPYC, Intel Xeon).", "HSE06 single point, 4 runs (170 atoms): 803 to 1,091 s each on 16 vCPUs (AMD EPYC)."]}